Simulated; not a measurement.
{"material": "A free film of anatase (I4₁/amd) TiO2 with (110) faces, 12 layers of cations thick, at its crystal's own lattice, with 1 × (HF taken up) on each face of the cell", "series": ["A free film of anatase (I4₁/amd) TiO2 with (110) faces, 12 layers of cations thick, at its crystal's own lattice, with both faces ended alike. What changes is the ending."], "method": "Plane-wave PAW DFT in VASP 6.6.1, with static nuclei and a 600 eV cutoff, on a neutral periodic film of Ti12O24F2H2 with 14 Å of vacuum and a dipole correction. It was cut from the crystal's r²SCAN+rVV10 structure (indexed on a cell of 3.775, 3.775 and 9.530 Å at 90.0°, 90.0° and 90.0°), with a face of 5.338 × 5.462 Å at 60.7°. Energies are on a 3×3 k-mesh. Levels are on a 2×2 one with Γ, which can miss a band's edge, and so are HSE06's energies, as differences from r²SCAN+rVV10's. One-shot HSE06 is HSE06's energy and levels on r²SCAN+rVV10's orbitals, without self-consistency. There is no vibrational energy, substrate or electrode. The learned potential PET-MAD, with an electrostatic term of ours, relaxed 423 arrangements of a face on 1 cut of the crystal, with the inside held, and then 24 whole films. With its steps, r²SCAN+rVV10 relaxed 1 structure. No larger cell was searched, and no other phase unless the film fell into it. Every atom was free, with no symmetry. The other functionals' values are single points on that structure and on its crystal's. By our own marks, a film keeps its phase if at most a twentieth of its middle layers' bonds break, as few are new, and as vectors they lie within 0.35 Å of the crystal's on average. A bond that moves by over 1.2 Å counts as broken.", "known_errors": ["We have no measured energy for this sort of ending.", "The crystals' ionisation energies in HSE06, one-shot or self-consistent, against 9 from photoemission on oxides and GaN: 7% off on average (our mark is 10%), and 3 are too large in size; the changes between them are 71% off (mark 50%), and 24 of 27 go the right way. This missed our marks.", "A search with twice the effort, from another seed, found a lower form, by over 0.02 J/m², in 3 of 34 films with an ending or moved ions that keep their phase. The largest gain was 0.09 J/m², or 8% of their mean surface energy.", "The records give the forms so found, but a film with no such start may have missed as much.", "With hydrogen on the faces, the levels depend on which of several nearly tied arrangements is lowest. In 33 of our first 94 watered films with several forms, those within 0.1 eV of each other differed by over 0.5 eV in the vacuum's step, and by up to 1.9 eV, or 30% of an ionisation energy.", "In PBEsol, Quantum ESPRESSO's energies for each area differ from VASP's by 1.1% on average, in 82 of our bare films.", "On average over the 83 of our bare TiO2 films that had both, one-shot HSE06 differs from self-consistent HSE06 by 1.2% in the energy for each area, -0.04 eV (-0.4%) in the ionisation energy and +0.40 eV (+10.1%) in the gap.", "All these functionals put the anatase, brookite and α-PbO₂-type crystals under rutile, but calorimetry has the first two 27 and 7 meV per cation over it (Ranade et al., 2002), so comparisons of TiO2's phases are biased against rutile."], "thickness_at_the_crystal's_density_nm": 1.6, "r²SCAN+rVV10_phase": "Of the 36 bonds that its middle has as cut, it has broken 0, and it has made 0 new. As vectors they lie 0.04 Å from the crystal's. The coordination there is 6.0. So it keeps its phase.", "energies": {"about": "The film's energy over that of its crystal and the gases, for the area of its two faces, so it's their mean. The cell takes up 2 HF, as free molecules at 0 K.", "surface_energy_J_per_m2": {"r²SCAN+rVV10": 0.209, "r²SCAN": 0.08, "PBEsol": 0.003, "LDA": 0.01, "one-shot HSE06": 0.047, "HSE06": 0.049, "spread_as_percent_of_the_main_value": 99}, "the_compound's_usual_phase": "rutile (P4₂/mnm)", "the_film's_energy_over_that_phase's_crystal_and_the_gases_meV_per_cation": {"r²SCAN+rVV10": 50.9, "r²SCAN": -21.4, "PBEsol": -62.6, "LDA": -33.1, "one-shot HSE06": -78.2, "HSE06": -78.7}, "its_own_crystal's_part_of_that_meV_per_cation": {"r²SCAN+rVV10": -4.3, "r²SCAN": -42.5, "PBEsol": -63.4, "LDA": -35.8, "one-shot HSE06": -90.5, "HSE06": -91.7}, "coverage": "3.93 × (HF taken up) per nm²", "energy_of_the_change_from_the_bare_film_eV": {"for": "each (HF taken up)", "r²SCAN+rVV10": -2.077, "r²SCAN": -1.981, "PBEsol": -1.889, "LDA": -2.24, "one-shot HSE06": -1.857, "HSE06": -1.873, "methods_agree_on_the_sign": "yes"}}, "r²SCAN+rVV10_stress": {"about": "The film's stress beyond its crystal's, as the mean of its two faces. It's positive where a face would shrink, and x is along the cell's first axis.", "surface_stress_N_per_m": {"xx": -0.94, "yy": -0.46, "xy": 1.3}}, "levels_eV": {"the_top's_vacuum_over_the_bottom's": {"r²SCAN+rVV10": 0.01, "r²SCAN": 0.01, "PBEsol": 0.01, "LDA": 0.01, "HSE06": 0.01}, "about_the_edges": "Against the vacuum beside each face. The film's own edges are its last filled and first empty levels, wherever in the film they lie. The crystal's edges are those of the bulk, placed by the mean potential at the middle layers' cations, so they leave out surface states and confinement.", "the_film's_own_edges": {"r²SCAN+rVV10": {"top": {"ionisation_energy": 9.1, "electron_affinity": 6.38}, "bottom": {"ionisation_energy": 9.09, "electron_affinity": 6.37}, "gap": 2.73}, "one-shot HSE06": {"top": {"ionisation_energy": 9.83, "electron_affinity": 5.55}, "bottom": {"ionisation_energy": 9.82, "electron_affinity": 5.54}, "gap": 4.28}, "HSE06": {"top": {"ionisation_energy": 9.95, "electron_affinity": 6.07}, "bottom": {"ionisation_energy": 9.94, "electron_affinity": 6.06}, "gap": 3.89}}, "the_crystal's_edges": {"r²SCAN+rVV10": {"top": {"ionisation_energy": 9.22, "electron_affinity": 6.68}, "bottom": {"ionisation_energy": 9.21, "electron_affinity": 6.67}, "gap": 2.53}, "one-shot HSE06": {"top": {"ionisation_energy": 9.92, "electron_affinity": 5.86}, "bottom": {"ionisation_energy": 9.91, "electron_affinity": 5.85}, "gap": 4.06}, "HSE06": {"top": {"ionisation_energy": 10.07, "electron_affinity": 6.39}, "bottom": {"ionisation_energy": 10.06, "electron_affinity": 6.38}, "gap": 3.68}}, "change_in_the_crystal's_ionisation_energy_from_the_bare_film_as_the_faces'_mean": {"r²SCAN+rVV10": 1.93, "one-shot HSE06": 1.92, "HSE06": 2.04, "methods_agree_on_the_sign": "yes"}}, "r²SCAN+rVV10_structure": {"about": "Coordinations are Hoppe's effective ones, with their weighted bond lengths. An anion's charge is Bader's, with its hydrogens'. A face's anions are those down to 1.2 Å under its outer layer of cations.", "space_group_within_0.05_A": "Pc", "its_cut_leaves_two_like_faces": true, "the_crystal": {"coordination": 6.0, "bond_A": 1.945, "bader_charge_e": 2.36, "anions": ["4 O on 3 cations at 1.95 Å, -1.18 e"]}, "layers_of_cations_from_the_top": {"coordination": [4.6, 5.8, 5.9, 5.9, 6.0, 6.0, 6.0, 6.0, 5.9, 5.9, 5.7, 4.6], "bond_A": [1.853, 1.943, 1.941, 1.946, 1.944, 1.945, 1.945, 1.944, 1.946, 1.941, 1.943, 1.853], "bader_charge_e": [2.34, 2.33, 2.36, 2.35, 2.36, 2.36, 2.36, 2.36, 2.35, 2.36, 2.33, 2.34]}, "spacings_between_them_A": [1.188, 1.415, 1.277, 1.379, 1.296, 1.37, 1.296, 1.378, 1.277, 1.414, 1.189], "their_changes_from_the_crystal's_percent": [-11.0, 6.0, -4.3, 3.3, -2.9, 2.7, -2.9, 3.3, -4.3, 6.0, -10.9], "each_face's_anions_and_any_foreign_ones_inside": {"top": ["1 F on 1 cation at 1.76 Å, -0.61 e", "1 O on 2 cations at 1.85 Å, -1.10 e", "2 O on 3 cations at 1.95 Å, -1.18 e", "1 OH on 2 cations at 1.98 Å, -0.59 e"], "bottom": ["1 F on 1 cation at 1.76 Å, -0.61 e", "1 O on 2 cations at 1.85 Å, -1.10 e", "2 O on 3 cations at 1.95 Å, -1.18 e", "1 OH on 2 cations at 1.98 Å, -0.59 e"]}, "cell_A": [[5.338, 0.0, 0.0], [2.669, 4.765, 0.0], [0.0, 0.0, 32.0]], "fractional_positions": {"F": "0.9730 0.4952 0.7810; 0.4736 0.9946 0.2190", "H": "0.5733 0.9935 0.7263; 0.0738 0.4926 0.2738", "Ti": "0.0123 0.4818 0.7263; 0.0169 0.9991 0.6891; 0.5014 0.4941 0.6449; 0.5069 0.9953 0.6050; 0.0028 0.4948 0.5619; 0.0046 0.9950 0.5214; 0.5044 0.4949 0.4786; 0.5033 0.9945 0.4381; 0.0070 0.4949 0.3950; 0.0022 0.9933 0.3551; 0.5176 0.4981 0.3109; 0.5130 0.9808 0.2738", "O": "0.7856 0.9093 0.7256; 0.2335 0.0902 0.7235; 0.2346 0.5792 0.6918; 0.7771 0.4206 0.6907; 0.7123 0.0858 0.6449; 0.2853 0.9100 0.6435; 0.7173 0.5781 0.6054; 0.2873 0.4146 0.6054; 0.7937 0.9113 0.5622; 0.2159 0.0812 0.5615; 0.7909 0.4124 0.5216; 0.2133 0.5796 0.5213; 0.7135 0.0796 0.4787; 0.2911 0.9123 0.4785; 0.7159 0.5810 0.4385; 0.2937 0.4111 0.4379; 0.2175 0.0777 0.3946; 0.7875 0.9142 0.3946; 0.7858 0.4094 0.3565; 0.2128 0.5850 0.3552; 0.2781 0.9197 0.3094; 0.7355 0.0781 0.3082; 0.7337 0.5891 0.2764; 0.2860 0.4083 0.2745"}}, "run_times": ["a crystal's r²SCAN+rVV10 relaxation in VASP, with steps from PET-MAD, 2 runs (6 atoms): 218 to 370 s each on 8 vCPUs (AMD EPYC, Intel Xeon).", "a search of the faces with the learned potential PET-MAD, 5 runs (36 to 40 atoms): 133 to 347 s each on 16 vCPUs (AMD EPYC, Intel Xeon).", "a film's r²SCAN+rVV10 relaxation in VASP, with steps from PET-MAD, 3 runs (36 to 40 atoms): 700 to 2,159 s each on 16 vCPUs (AMD EPYC, Intel Xeon).", "relaxations with the learned potential PET-MAD (40 atoms): 34 s on 8 vCPUs (AMD EPYC).", "a film's single points in VASP, in r²SCAN+rVV10, r²SCAN, PBEsol and the LDA, with Bader's charges by critic2, 2 runs (36 to 40 atoms): 1,139 to 1,160 s each on 16 vCPUs (AMD EPYC).", "a film's one-shot HSE06 single point in VASP, after one in r²SCAN+rVV10, 2 runs (36 to 40 atoms): 476 to 557 s each on 16 vCPUs (AMD EPYC, Intel Xeon).", "a film's HSE06 single point in VASP, after one in r²SCAN+rVV10, 2 runs (36 to 40 atoms): 3,064 to 4,251 s each on 32 vCPUs (AMD EPYC).", "a crystal's single points in VASP, in r²SCAN+rVV10, r²SCAN, PBEsol and the LDA, with Bader's charges by critic2, 3 runs (6 atoms): 147 to 302 s each on 8 vCPUs (AMD EPYC).", "a crystal's one-shot HSE06 single point in VASP, after one in r²SCAN+rVV10, 3 runs (6 atoms): 56 to 351 s each on 8 vCPUs (AMD EPYC).", "a crystal's HSE06 single point in VASP, after one in r²SCAN+rVV10 (6 atoms): 639 s on 8 vCPUs (AMD EPYC).", "a crystal's HSE06 single point in VASP, after one in r²SCAN+rVV10 (6 atoms): 1,172 s on 16 vCPUs (AMD EPYC).", "a crystal's HSE06 single point in VASP, after one in r²SCAN+rVV10 (6 atoms): 2,179 s on 32 vCPUs (AMD EPYC).", "a molecule's r²SCAN+rVV10 relaxation in VASP, and its single points in the other functionals (2 atoms): 496 s on 16 vCPUs (AMD EPYC)."]}